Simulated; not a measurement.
{"formula": "Ba2ThPoO6", "space_group": "R-3", "property": "electric field gradients and quadrupole couplings", "method": {"name": "r²SCAN", "program": "dft", "known_error": "In our tests on 74 crystals, 83 quadrupole couplings of various elements lay typically 10% from the measured ones, and within 25% four times in five, though small ones can be far off."}, "notes": ["The gradients are for atoms at rest. Vzz is the tensor's principal value of largest size. A coupling is the size of eQVzz/h, for the isotope's tabulated quadrupole moment Q (Stone, IAEA, INDC(NDS)-0833, 2021).", "Spin–orbit coupling is left out, which can move the gradients at and beside Th and Po. In our tests it moved some heavy elements' by next to nothing, and Bi's in Bi₂Se₃ by over half.", "We haven't compared a gradient at Th and Po with measurement, so the known error doesn't cover it.", "The remaining notes are on the crystal's structure and ground state.", "Rough estimates, from structures that learned potentials relaxed, put some other structures of this formula higher, and DFT didn't calculate them.", "Nearly all the compounds of Po from which the hull is built are copies of like elements' compounds, so a missing competing phase is likelier than usual.", "Without spin–orbit coupling, the gap in r²SCAN of a compound of Pb, Bi or Po can be far wider than the real one, as it is in PbTe and Bi₂Te₃.", "With spin–orbit coupling a gap in r²SCAN is usually too narrow, so it needn't be nearer the real one than the gap without."], "values": {"sites": {"Ba": {"Vzz_1e21_V_per_m2": 9.89, "asymmetry": 0.0, "isotope": "137Ba", "quadrupole_coupling_size_MHz": 56.4, "highest_NQR_line_MHz": 28.2}, "Th": {"Vzz_1e21_V_per_m2": 17.3, "asymmetry": 0.0, "isotope": "229Th", "quadrupole_coupling_size_MHz": 1301, "highest_NQR_line_MHz": 390}, "Po": {"Vzz_1e21_V_per_m2": -0.65, "asymmetry": 0.0}, "O": {"Vzz_1e21_V_per_m2": 2.92, "asymmetry": 0.71, "Vzz_axis": "towards a neighbouring Po", "isotope": "17O", "quadrupole_coupling_size_MHz": 1.81, "highest_NQR_line_MHz": 0.502}}}, "structure": {"cell": {"a": 6.332, "c": 15.267}, "sites": [["Ba", "6c", 0, 0, 0.2522], ["Th", "3a", 0, 0, 0], ["Po", "3b", 0, 0, 0.5], ["O", "18f", 0.0055, 0.4267, 0.2501]], "relaxed_in": "r²SCAN", "starting_structure": "a guess, made by putting other elements into another crystal's structure, with its cell estimated from like compounds, by learned potentials and a fit to DFT's volumes"}, "ground_state": {"method": "r²SCAN", "program": "dft", "energy_above_hull_meV_per_atom": 14, "magnetic_order": "none"}, "notes_on_the_results": {"notes": ["By Löwdin's projections, O's p orbital along the axis of Vzz holds 1.58 electrons, and the two across it 1.70 each on average. These counts move charge from anions to cations, so they compare only between sites with like neighbours, and to about 0.03 electron. In our tests an imbalance of under 0.2 electron followed the gradient poorly."]}, "run_times": {"this_property": ["r²SCAN single point with electric field gradients (10 atoms, 6×6×6 k-mesh): 15 s on 4 vCPUs (Intel Xeon).", "r²SCAN single point (10 atoms, 6×6×6 k-mesh): 18 s on 4 vCPUs (Intel Xeon).", "Together these used 2.2 vCPU-minutes."]}}